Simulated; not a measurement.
{"formula": "AgCu2TaSe4", "space_group": "P-42m", "property": "point defect", "of": {"defect": "interstitial Se"}, "method": {"name": "HSE06 supercell at one k-point, with the atoms held where r²SCAN+rVV10 left them after a search in PBEsol, and corrected for its size", "program": "VASP 6.6.1, with our DFT code for the band gap and the permittivities, and pydefect 0.10.1 for the correction"}, "notes": ["Charges from +4 to −2 were calculated, in a supercell of 48 atoms whose images lie 10.0 Å apart. There, at one mean-value k-point, away from Γ, VASP relaxed 24 defect structures with PBEsol, and then, with r²SCAN+rVV10, the best at each charge that the defect held. A relaxation stops, often at its first step in the second functional, once it is predicted to gain under 4 meV more in the first or 8 meV in the second, and that gain is counted. One that runs out of steps may have up to 50 meV left. The size correction (after Kumagai and Oba) uses a static permittivity of 6.1 to 6.7 by axis.", "Each charge's spin was chosen at a k-point that splits degenerate levels, and in PBEsol unless another came close there, so a higher one may be the true one. Only its likeliest places were calculated, so a lower one may have been missed. Only the nearest neighbours are listed, so longer bonds may be left out.", "The remaining notes are on the crystal's structure and ground state.", "r²SCAN+rVV10 puts Cu's and Ag's filled d levels too high, so such a compound's gap is typically 0.6 to 1.1 eV too narrow, and can close."], "values": {"host_band_gap_eV": 2.31, "stable_charges": [1, 0], "transition_levels": [{"charges": "+1/0", "above_valence_band_eV": 0.15, "below_conduction_band_eV": 2.16}]}, "structure": {"cell": {"a": 5.651, "c": 6.056}, "sites": [["Ag", "1a", 0, 0, 0], ["Cu", "2f", 0.5, 0, 0.5], ["Ta", "1c", 0, 0, 0.5], ["Se", "4n", 0.2555, 0.2555, 0.2748]], "relaxed_in": "r²SCAN+rVV10", "starting_structure": "a calculated one, made by putting other elements into a structure from the Materials Project or the Crystallography Open Database and relaxing it with the learned potential PET-OMat"}, "ground_state": {"method": "r²SCAN+rVV10", "program": "our DFT code", "energy_above_hull_meV_per_atom": 0, "magnetic_order": "none"}, "notes_on_the_results": {"notes": ["VASP then ran HSE06 on five of the defect's structures and on the perfect cell, with the atoms held. Those are the states that were stable in r²SCAN or might become so, and the hybrid hasn't tested any other charge. The valence-band top is the perfect cell's highest level, moved by r²SCAN's step from its k-point to the true top, and the gap of 2.3 eV is HSE06's by our DFT code. These values leave out spin–orbit coupling, which narrows the ground state's gap by 0.03 eV.", "As the Fermi level rises through the gap, the defect's charge goes from +1 to 0. (+1/0) lies 0.15 eV above the valence-band top and 2.16 eV below the conduction-band bottom. No negative state was found to be stable in the gap (though the crossing (0/−1) lies only 0.03 eV inside the conduction band).", "Counting from the valence-band top, the study from r²SCAN+rVV10's energies, in the same gap, has (+1/0) at 0.35 eV; (0/−1) at 2.25 eV.", "At a charge of 0, it has 1 Cu at 2.34 Å, 1 Se at 2.38 Å, 1 Ta at 2.65 Å and 1 Ag at 2.91 Å, and one Se atom has moved 1.3 Å away from it. At a charge of +1, with one unpaired electron and 42% of the atoms' spin on two Se, it has 1 Cu at 2.35 Å, 1 Se at 2.37 Å, 1 Ta at 2.69 Å and 1 Ag at 2.78 Å, and one Se atom has moved 1.3 Å away from it."], "on_the_method": {"known_error": "This sort of defect wasn't checked systematically, but donors' levels deeper than 0.1 eV were 0.3 eV from measured ones on average, and anion vacancies' 0.5 eV."}}, "run_times": {"this_property": ["Our DFT code, r²SCAN single point, 2 runs (8 atoms): 6 s (48 k-points) and 15 s (192 k-points) on 4 vCPUs (AMD EPYC).", "Our DFT code, r²SCAN single point with band energies, 2 runs (8 atoms, 48 k-points): 6 s (bands at 13 k-points) and 16 s (bands at 41 k-points) on 4 vCPUs (AMD EPYC).", "Our DFT code, HSE06 single point with band energies (8 atoms, 54 k-points, bands at 8 k-points): 92 s on 16 vCPUs (Intel Xeon).", "Our DFT code, r²SCAN single point with band energies (8 atoms, 5×5×5 k-mesh, bands at 4 k-points): 7 s on 4 vCPUs (AMD EPYC).", "Our DFT code, r²SCAN DFPT Γ-point phonons, permittivity and Born charges with their ground state (8 atoms, 5×5×5 k-mesh, further k-points of its own for the field's response): 52 s on 16 vCPUs (Intel Xeon).", "pydefect, finite-size charge corrections, 36 runs: 1 to 6 s each on 4 vCPUs, summing to 1.7 min.", "Its runs, timed or not, include those on the perfect crystal, and the semilocal search for the defect's structures."]}}